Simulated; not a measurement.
{"step": "AlH3(N(CH3)3)* → AlH3* + N(CH3)3*", "covered_by": "hfac*, 3 in the cell, or 1.9 a nm²", "abbreviations": {"hfac": "hexafluoroacetylacetonate, C5HO2F6"}, "face": "Ir(111)", "about": "Part of a network of reactions for the thermal atomic layer deposition of Ir on itself. The slab was cut from the crystal at rev-vdW-DF2's lattice (a = 3.859 Å), and is 11.1 Å thick, with its lowest 67% of atoms held. In rev-vdW-DF2's tests of this slab with Cl, CO and an adatom, a finer k-mesh than the energies' moved an energy of adsorption by up to 0.02 eV (1.0%), a wider cell (where the site was the same) by 0.05 eV (2.3%), and more held layers by 0.06 eV (2.9%), where the percentages are of those energies' mean size.", "method": "Plane-wave PAW DFT in our DFT code. rev-vdW-DF2 made the structures and vibrations, from starts that learned potentials proposed, and r²SCAN+rVV10, optB88-vdW and RPBE are single points on those structures. optB88-vdW is close kin to rev-vdW-DF2, so their agreement shows little. RPBE has no dispersion, so it binds large fragments too weakly, to the slab and to each other. A star marks what is adsorbed. Energies are electronic, with no zero-point energy unless they say so. PET-MAD ran with D3 dispersion. The slab is Ir150, with its lowest 100 atoms held, in a cell of 1.61 nm² by 32.5 Å, with a dipole correction. Its k-mesh is 2×2 shifted for structures and 3×3 shifted for energies, which are extrapolated from a Gaussian smearing of 0.2 eV. Each energy had a search for lower electronic states. rev-vdW-DF2's also tested for a magnet, and the other methods have spin only where it found one. In a bond or a structure the slab's atoms are marked (s) and the layer's (l), and z is from the slab's highest atom under the layer alone. Atoms count as bonded within 1.22 times the sum of their covalent radii plus 0.1 Å, and hollows of different stacking aren't told apart. Wavenumbers are with the slab held still, so by the reduced mass the stretch of a bond to one of its atoms is too low, by up to about half where that atom is much the lighter. The layer is held still too, so the stretch of a heavy atom's bond to one of its light atoms can be several times too low. The layer's copies are spectators, and whatever the equation names is added to them. Every structure has that same count, which stay whole on the slab but are arranged anew, and its energy is taken against the layer alone, as its own search arranged it, which needn't be the lowest way. What is added can squeeze the spectators into the rest of a small cell, which can cost more than on a wide face at this coverage. Only a metal atom that is added, bare or in a complex, may bond to spectators, and not if one of its ligands is their like. Any other bond to one counts as another species, and so as another step. Whether such a layer would form, or last at a process's temperature, isn't tested here. Each reactant and product is at its lowest found, in a cell of its own with the whole layer. But AlH3(N(CH3)3)* was sought by landing the free molecule, so a lower form may lie behind a barrier. A path may pass through such a form, and the values still count from the given one.", "the_layer_alone_in_rev-vdW-DF2": {"copies_by_their_bonds": {"C to 1 Ir (×2); O to 1 Ir (×2)": 3}}, "search": "The learned potential PET-MAD began 36 scans and 80 guesses with the bonds half made, tried tops in 112 further arrangements of the spectators, and refined the lowest. DFT tried 1 of its lowest paths, and a lower one may exist. Moves between sites, of the spectators too, are taken to be faster than the step.", "known_errors": ["Against 15 barriers of small molecules on Ru, Rh, Ir and NiAl, derived from measurements (three are those of functionals that match molecular beams, one of them RPBE), the mean absolute error was 0.41 eV (46% of the mean size) in rev-vdW-DF2, 0.50 (55%) in r²SCAN+rVV10, 0.35 (39%) in optB88-vdW and 0.16 (18%) in RPBE. On average rev-vdW-DF2 put the 7 from the gas 0.56 eV (77%) too low, the 5 splittings on the surface 0.29 eV (31%) too low and the 3 recombinations 0.28 eV (22%) too high. In rev-vdW-DF2, 29 differences between them of over 0.2 eV (0.87 on average) were 58% off, and 86% had the right sign. So rev-vdW-DF2 missed our pass mark (0.2 eV and 25%, with differences under 50% off and 85% right in sign). RPBE met it. Trends between faces are barely tested. No measured case had a halogen, a precursor or a large ligand, or was on Mo or a silicide.", "In all 26 whole reactions that were checked against tabulated enthalpies (of metal halides, carbonyls and RuO₄), all four methods put the way from the gaseous precursor to the film too far uphill, by a mean 1.6 to 1.9 eV a molecule (47% to 57% of the mean size). Their spread doesn't show this error, and how it's shared among the steps is unknown.", "That check is of clean faces. Among spectators only two values were checked, water's binding among O on Ru and CO's barrier to burning among O on Rh (with 0.44 of a layer, against the measured 0.5), and the mean absolute error was 0.18 eV (20% of the mean size) in rev-vdW-DF2, 0.33 (37%) in r²SCAN+rVV10, 0.18 (21%) in optB88-vdW and 0.27 (30%) in RPBE. These are too few for a pass.", "A lower arrangement may exist. A fragment that is no step's reactant has seldom had such a start.", "Of 161 random states and tops on covered faces, a search twice as long from another seed found one lower by over 0.1 eV for 29 (18%), by 1.12 eV at most, and only a higher one for 25. It found one for 1 of the 2 that had none.", "In 14 random cases with no spin in the narrower cells, VASP's r²SCAN+rVV10 gave the saddles' heights over their two ends within 0.008 eV of this program's on average (1.0% of their mean size), and 0.04 eV at worst."], "outcome": "On the lowest proposed path DFT couldn't converge this step's saddle, so the barrier is only an estimate, which may be too high or too low. The top is no stationary point: DFT relaxed it with its reacting coordinates held where PET-MAD's path was highest, and with springs on any other bond within the adsorbate that was about to part. ", "entrance": {"about": "A rough estimate of what it costs to get through the layer. PET-MAD pressed the molecule through the layer onto the slab and lifted it off in several ways, and DFT relaxed only the highest point of the lowest one or two, with the height of its centre held and springs that keep its bonds from stretching far, which can raise it. A point whose layer then moved by over 0.8 Å is passed over, so the easiest way in may be lower. It lay 5.5 Å from the slab. That is no saddle, it includes any rearranging of the layer, and the factor has no entropy.", "above_the_free_molecule_eV": {"r²SCAN+rVV10": -0.03, "optB88-vdW": 0.05, "RPBE": 0.79, "signs": "too near zero to tell"}, "°C": [200, 300, 400], "log10_Boltzmann_factor": {"rev-vdW-DF2": [-1.3, -1.1, -0.9], "r²SCAN+rVV10": [0.0, 0.0, 0.0], "optB88-vdW": [-0.5, -0.4, -0.3], "RPBE": [-8.4, -7.0, -5.9], "range": [8.4, 7.0, 5.9], "range_without_RPBE": [1.3, 1.1, 0.9]}}, "in_rev-vdW-DF2": {"apart": {"AlH3(N(CH3)3)*": "Al to 3 Ir; H to 1 Ir (×3)"}, "at_the_top": {"bonds_to_the_slab_Å": {"Al1–Ir(s)": [2.54, 2.58, 2.59], "H15–Ir(s)": [1.63], "H16–Ir(s)": [1.65]}, "own_bonds_Å": {"C2–N6": 1.46, "N6–C7": 1.46, "N6–C11": 1.46, "Al1–H15": 1.89, "Al1–H16": 1.9, "Al1–H17": 1.57}, "bader_charge_e": 1.16, "bader_charges_e": {"Al1": 2.13, "C2": 0.32, "N6": -0.99, "C7": 0.33, "C11": 0.31}, "work_function_eV": {"the_layer_alone": 6.14, "with_it": 5.56}, "wavenumbers_cm-1": "67i 51 81 90 111 118 154 187 226 260 271 277 388 403 419 425 439 450 717 820 879 934 1014 1021 1036 1077 1088 1169 1253 1256 1389 1396 1426 1430 1433 1435 1454 1458 1461 1855 1938 1987 2872 2873 2880 2989 3007 3036 3054 3060 3092", "to_the_nearest_spectators_Å": ["H10–O(l) 2.20", "Al1–O(l) 2.94", "Al1–F(l) 3.47"]}}, "notes": ["Some of the clean face's values are from a cell of another width.", "The clean face's top is no saddle.", "Past the top further bonds part, to give AlH2* + N(CH3)3* + H*, so the path doesn't end at the equation's products."], "doubts": ["Some of these results are doubtful; see the notes after them."], "notes_on_the_results": {"doubts": ["On PET-MAD 7 of 56 starts of AlH3(N(CH3)3)* broke up, so it may split where it reaches the slab, as most of those starts put it in a ready hole in the layer. Its state is only the lowest that stayed whole."]}, "run_times": ["a search for a fragment's layers with the learned potential PET-MAD (234 atoms): 5,997 s on 16 vCPUs (AMD EPYC).", "anneals by molecular dynamics, and relaxations with a learned potential, and not DFT (192 atoms): 169 s on one shared H100.", "relaxations with a learned potential, and not DFT (192 atoms): 3 s on one shared H100.", "rev-vdW-DF2 relaxation of a slab in our DFT code, 4 runs (192 atoms): 476 to 725 s each on 16 vCPUs (AMD EPYC).", "a run of our DFT code that needed more memory (192 atoms): 425 s on 16 vCPUs (AMD EPYC).", "a run of our DFT code that needed more memory (192 atoms): 1,212 s on 32 vCPUs (AMD EPYC).", "rev-vdW-DF2 single point on a slab in our DFT code, with a search for lower electronic states (192 atoms): 1,584 s on 60 vCPUs (Intel Xeon).", "a search for a fragment's poses with the learned potential PET-MAD (167 atoms): 2,840 s on 16 vCPUs (Intel Xeon).", "a search for a step's saddles with the learned potential PET-MAD, 2 runs (167 to 209 atoms): 8,718 to 10,242 s each on 16 vCPUs (AMD EPYC).", "a search for a fragment's poses among spectators with the learned potential PET-MAD (209 atoms): 3,872 s on 16 vCPUs (Intel Xeon).", "rev-vdW-DF2 search for a saddle and its ends in our DFT code, with the learned potential PET-MAD choosing the steps (209 atoms): 11,531 s on 16 vCPUs (AMD EPYC).", "r²SCAN+rVV10 single point on a slab in our DFT code, with a search for lower electronic states (192 atoms): 1,747 s on 16 vCPUs (AMD EPYC).", "optB88-vdW single point on a slab in our DFT code, with a search for lower electronic states (192 atoms): 471 s on 16 vCPUs (AMD EPYC).", "RPBE single point on a slab in our DFT code, with a search for lower electronic states (192 atoms): 273 s on 16 vCPUs (AMD EPYC).", "rev-vdW-DF2 single point on a slab in our DFT code, with a search for lower electronic states (192 atoms): 143 s on 16 vCPUs (AMD EPYC).", "rev-vdW-DF2 single point on a slab in our DFT code, with a search for lower electronic states (209 atoms): 2,765 s on 32 vCPUs (Intel Xeon).", "r²SCAN+rVV10 single point on a slab in our DFT code, with a search for lower electronic states (209 atoms): 851 s on 32 vCPUs (Intel Xeon).", "optB88-vdW single point on a slab in our DFT code, with a search for lower electronic states (209 atoms): 321 s on 32 vCPUs (Intel Xeon).", "RPBE single point on a slab in our DFT code, with a search for lower electronic states (209 atoms): 457 s on 32 vCPUs (Intel Xeon).", "rev-vdW-DF2 force constants of an adsorbate by finite differences in our DFT code, 3 runs (209 atoms): 2,124 to 3,514 s each on 16 vCPUs (AMD EPYC, Intel Xeon)."]}